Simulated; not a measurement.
{"formula": "ScZrSnC", "space_group": "P6_3mc", "property": "relaxed structure and formation energy", "method": {"name": "r²SCAN", "program": "dft", "known_error": "On alloys and other crystals with few anions or none in our tests, it missed measured formation enthalpies by 0.05 eV per atom and volumes by 1.5% on average. Its competing phases and elements may have used one too. Put on one zero, their energies agreed within 0.13 meV per atom in nine of ten, but about one magnetic run in fifty ended in another state."}, "notes": ["A learned potential took the relaxation's first steps, and DFT finished it. No distortion of lower symmetry was looked for, except any that an order of spins or orbitals brings, so the crystal may be unstable against one.", "The values with spin–orbit coupling rest on a further run, with no atom moved. All the others leave it out.", "The hull is built from a list of measured and predicted phases of these elements, in the same method. Most of those were relaxed by a learned potential and then loosely by DFT, which in a few left the potential's cell as it was.", "In our tests the cohesive energies of 22 transition metals missed by 0.4 eV per atom on average, and a compound carries its elements' errors in proportion.", "The states at the Fermi level are averaged over about 0.1 eV.", "Our list of phases has no other structure of this formula, so none was compared.", "r²SCAN puts grey tin, the reference for Sn, about 0.1 eV per atom too far below white tin, the metal (against the real difference in Mehl et al., arXiv:2010.07168). So a metal's formation energy can be about 0.1 eV too high for each Sn atom, as our fit to measured intermetallics also finds, with a wide scatter. That changes its energy above the hull only where elemental Sn is a competing phase."], "values": {"formation_energy_eV_per_atom": -0.85, "energy_above_hull_meV_per_atom": 7, "cohesive_energy_eV_per_atom": 6.0, "band_gap_eV": 0.0, "states_at_fermi_level_per_eV_per_atom": 0.25, "unenhanced_sommerfeld_coefficient_mJ_per_K2_per_mol_of_atoms": 0.58, "density_g_per_cm3": 6.11, "volume_Å3_per_atom": 18.13, "magnetic_order": "none", "formation_energy_with_spin_orbit_eV_per_atom": -0.85, "band_gap_with_spin_orbit_eV": 0.0, "states_at_fermi_level_with_spin_orbit_per_eV_per_atom": 0.25, "dimensions_of_bonding": 3, "is_polar": true, "nearest_neighbours_Å": {"Zr–C": 2.3, "Sc–C": 2.31, "Zr–Sn": 3.11}, "neighbours": {"Sc": "3 C at 2.31 Å, 3 Zr at 3.13 Å, 3 Sn at 3.14 Å and 6 Sc at 3.38 Å", "Zr": "3 C at 2.30 Å, 3 Sn at 3.11 Å, 3 Sc at 3.13 Å and 6 Zr at 3.38 Å", "Sn": "3 Zr at 3.11 Å, 3 Sc at 3.14 Å and 6 Sn at 3.38 Å [anticuboctahedron]", "C": "3 Zr at 2.30 Å and 3 Sc at 2.31 Å [CZr₃Sc₃ octahedron, angles 86 to 95°]"}, "lowest_mixture_of_other_formulas": [{"formula": "Zr4SnC3", "space_group": "P6_3/mmc", "share_of_atoms": 0.5, "formation_energy_eV_per_atom": -0.965, "structure_is_by_analogy": true}, {"formula": "Sc4Sn2C", "space_group": "I4/mmm", "share_of_atoms": 0.438, "formation_energy_eV_per_atom": -0.855, "structure_is_from": "Alexandria"}, {"formula": "Sn", "share_of_atoms": 0.062}], "energy_above_that_mixture_meV_per_atom": 7}, "structure": {"cell": {"a": 3.375, "c": 14.7}, "sites": [["Sc", "2b", "1/3", "2/3", 0], ["Zr", "2b", "1/3", "2/3", 0.333], ["Sn", "2b", "1/3", "2/3", 0.6677], ["C", "2a", 0, 0, 0.4158]], "relaxed_in": "r²SCAN", "before_relaxation": {"source": "a calculated one from the Open Quantum Materials Database", "space_group": "P6_3mc", "cell": {"a": 3.373, "c": 14.811}, "sites": [["Sc", "2b", "1/3", "2/3", 0], ["Zr", "2b", "1/3", "2/3", 0.3338], ["Sn", "2b", "1/3", "2/3", 0.6679], ["C", "2a", 0, 0, 0.4169]]}}, "notes_on_the_results": {"notes": ["Through its 3 C, Sc shares edges with 3 Zr, and corners with 6 Sc (Sc–C–Sc 94°) and 3 Zr. Through its 3 C, Zr shares edges with 3 Sc, and corners with 3 Sc and 6 Zr (Zr–C–Zr 95°). That count leaves out Sn.", "The formation energy is relative to hcp Sc (ferromagnetic in r²SCAN, unlike the real metal; the moments lower that metal by about 40 meV per Sc atom), ω-Zr (lower in r²SCAN than its usual form), grey Sn and graphite.", "No lower state came from starting with parallel spins."]}, "run_times": {"relaxation_and_ground_state": ["The learned potential PET-MAD, first guess at the structure, which DFT may not use (8 atoms): 11 s on 4 vCPUs (AMD EPYC).", "r²SCAN single point, 5 runs (8 atoms): from 12 s (363 k-points, light settings) to 28 s (900 k-points) on 4 vCPUs (AMD EPYC), summing to 90 s.", "r²SCAN relaxation (8 atoms, 363 k-points, 5 steps): 24 s on 4 vCPUs (AMD EPYC).", "r²SCAN single point with band energies (8 atoms, 432 k-points, bands at 144 k-points): 30 s on 4 vCPUs (AMD EPYC).", "r²SCAN single point with density of states (8 atoms, 162 k-points, 1,296-point k-mesh for the density of states): 21 s on 4 vCPUs (AMD EPYC).", "r²SCAN+SOC single point with density of states (8 atoms, 162 k-points, 1,296-point k-mesh for the density of states): 23 s on 16 vCPUs (AMD EPYC).", "Together these used 18 vCPU-minutes."]}}